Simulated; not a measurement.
{"material": "amorphous Al₀.₅B₀.₅O₀.₃₃N₀.₇₈ on GaN", "family": "amorphous insulators on GaN and silicon carbide", "design": {"channel": "GaN", "host": "Al", "guest": "B", "share": 0.5, "nitrogen": 0.7}, "what": "one periodic stack of amorphous Al₀.₅B₀.₅O₀.₃₃N₀.₇₈ and GaN(0001), with two interfaces", "formula": "Al37Ga120B37H18N182O27", "method": "Quenched from the melt with the learned potential PET-MAD, and partly relaxed in r²SCAN with the channel's inner planes held. The barriers use this stack's line-up, HSE06 edges for the channel, and dielectric-dependent PBE0 edges for the vibrating glass. The channel is two mirrored halves, whose backs are capped with hydrogen and face each other across a gap.", "check_against_measurements": {"summary": "Barriers for holes were compared with 18 photoemission values from three groups, mostly of simple oxides on GaN. A change of insulator within one group's values was 0.63 eV off, against 1.03 eV for predicting no change, but among the metal oxides alone it was hardly better than predicting no change. Barriers for electrons failed the same check (1.6 eV off, no better than no change), and oxynitrides, the interface's own dipole and the other properties are unchecked.", "properties": {"barrier for holes": {"bar": "missed, with an error in a change of 0.63 eV, where 0.5 was allowed and predicting no change gives 1.03", "least_change_taken_as_resolved": "0.65 eV"}}, "failed": {"barrier for electrons": "an error in a change of 1.63 eV, against a bar of 0.50 and 1.60 for predicting no change"}}, "known_limit": "Against 12 measured cases on GaN and SiC, ten of this method's conduction edges were within about 0.8 eV, as often high as low. MgO's was about 3 eV too low, and that of an oxide of Al and Ti 1.5 eV too high. So a change in the barrier for electrons between insulators was no better than predicting none.", "caveats": ["By our own rule, a cell is partly crystallised if its cations' strongest Bragg peak is over half a perfect crystal's. Glassy ones have 0.15 to 0.4 of it, and some lie between.", "The hybrid's gaps of these glasses can miss those of real films by about 2 eV either way. Silica's is 9.9 eV against a measured 8.9 (Afanas'ev and Stesmans, 2000), and MgO's barriers on GaN are 2.3 eV for holes and 0.1 for electrons, against a measured 1.2 and 2.8 (Supardan and colleagues, 2019)."], "quench_ps": 13.8, "partly_crystallised": false, "strongest_bragg_peak_of_the_cations": 0.127, "barriers_ev": {"electrons": 2.466, "holes": -0.348}, "r2scan_gap_at_one_k_point_ev": 0.958, "largest_force_left_ev_angstrom": 0.088, "structure_from_learned_potential": {"lattice_angstrom": [[9.567, 5.524, 0.0], [-9.567, 5.524, 0.0], [0.0, 0.0, 49.139]], "sites_fractional": [["Ga", 0.0119, 0.5054, 0.5674], ["Ga", 0.1756, 0.8338, 0.5712], ["Ga", 0.9997, 0.0019, 0.5688], ["Ga", 0.1722, 0.3362, 0.5684], ["Ga", 0.3445, 0.6676, 0.5711], ["Ga", 0.3318, 0.1666, 0.5711], ["Ga", 0.4981, 0.5014, 0.5692], ["Ga", 0.6714, 0.8411, 0.5728], ["Ga", 0.5017, 0.0046, 0.5721], ["Ga", 0.6662, 0.3367, 0.5692], ["Ga", 0.838, 0.6703, 0.5766], ["Ga", 0.8373, 0.1718, 0.5685], ["N", 0.1781, 0.6718, 0.5564], ["N", 0.3359, 0.0041, 0.5575], ["N", 0.1672, 0.1658, 0.5571], ["N", 0.334, 0.5013, 0.5557], ["N", 0.5071, 0.8394, 0.5584], ["N", 0.4996, 0.3335, 0.5573], ["N", 0.6737, 0.6728, 0.5603], ["N", 0.8341, 0.0021, 0.5569], ["N", 0.6701, 0.172, 0.5577], ["N", 0.8384, 0.5056, 0.5601], ["N", 0.0021, 0.8331, 0.5602], ["N", 0.003, 0.3336, 0.556], ["Ga", 0.1695, 0.6684, 0.5174], ["Ga", 0.3338, 0.0004, 0.5182], ["Ga", 0.1672, 0.1665, 0.5175], ["Ga", 0.3332, 0.5008, 0.517], ["Ga", 0.501, 0.8342, 0.5186], ["Ga", 0.4991, 0.3328, 0.5177], ["Ga", 0.6688, 0.6686, 0.5193], ["Ga", 0.8326, 0.9995, 0.5174], ["Ga", 0.6663, 0.1666, 0.5178], ["Ga", 0.8338, 0.5017, 0.5186], ["Ga", 0.0001, 0.8321, 0.519], ["Ga", 0.0003, 0.3329, 0.5169], ["N", 0.0, 0.5, 0.5051], ["N", 0.1667, 0.8333, 0.5051], ["N", 0.0, 0.0, 0.5051], ["N", 0.1667, 0.3333, 0.5051], ["N", 0.3333, 0.6667, 0.5051], ["N", 0.3333, 0.1667, 0.5051], ["N", 0.5, 0.5, 0.5051], ["N", 0.6667, 0.8333, 0.5051], ["N", 0.5, 0.0, 0.5051], ["N", 0.6667, 0.3333, 0.5051], ["N", 0.8333, 0.6667, 0.5051], ["N", 0.8333, 0.1667, 0.5051], ["Ga", 0.0, 0.5, 0.4653], ["Ga", 0.1667, 0.8333, 0.4653], ["Ga", 0.0, 0.0, 0.4653], ["Ga", 0.1667, 0.3333, 0.4653], ["Ga", 0.3333, 0.6667, 0.4653], ["Ga", 0.3333, 0.1667, 0.4653], ["Ga", 0.5, 0.5, 0.4653], ["Ga", 0.6667, 0.8333, 0.4653], ["Ga", 0.5, 0.0, 0.4653], ["Ga", 0.6667, 0.3333, 0.4653], ["Ga", 0.8333, 0.6667, 0.4653], ["Ga", 0.8333, 0.1667, 0.4653], ["N", 0.1667, 0.6667, 0.4522], ["N", 0.3333, 1.0, 0.4522], ["N", 0.1667, 0.1667, 0.4522], ["N", 0.3333, 0.5, 0.4522], ["N", 0.5, 0.8333, 0.4522], ["N", 0.5, 0.3333, 0.4522], ["N", 0.6667, 0.6667, 0.4522], ["N", 0.8333, 1.0, 0.4522], ["N", 0.6667, 0.1667, 0.4522], ["N", 0.8333, 0.5, 0.4522], ["N", 0.0, 0.8333, 0.4522], ["N", 1.0, 0.3333, 0.4522], ["Ga", 0.1667, 0.6667, 0.4124], ["Ga", 0.3333, 1.0, 0.4124], ["Ga", 0.1667, 0.1667, 0.4124], ["Ga", 0.3333, 0.5, 0.4124], ["Ga", 0.5, 0.8333, 0.4124], ["Ga", 0.5, 0.3333, 0.4124], ["Ga", 0.6667, 0.6667, 0.4124], ["Ga", 0.8333, 1.0, 0.4124], ["Ga", 0.6667, 0.1667, 0.4124], ["Ga", 0.8333, 0.5, 0.4124], ["Ga", 0.0, 0.8333, 0.4124], ["Ga", 1.0, 0.3333, 0.4124], ["N", 0.0, 0.5, 0.3994], ["N", 0.1667, 0.8333, 0.3994], ["N", 0.0, 0.0, 0.3994], ["N", 0.1667, 0.3333, 0.3994], ["N", 0.3333, 0.6667, 0.3994], ["N", 0.3333, 0.1667, 0.3994], ["N", 0.5, 0.5, 0.3994], ["N", 0.6667, 0.8333, 0.3994], ["N", 0.5, 0.0, 0.3994], ["N", 0.6667, 0.3333, 0.3994], ["N", 0.8333, 0.6667, 0.3994], ["N", 0.8333, 0.1667, 0.3994], ["Ga", 0.0, 0.5, 0.3596], ["Ga", 0.1667, 0.8333, 0.3596], ["Ga", 0.0, 0.0, 0.3596], ["Ga", 0.1667, 0.3333, 0.3596], ["Ga", 0.3333, 0.6667, 0.3596], ["Ga", 0.3333, 0.1667, 0.3596], ["Ga", 0.5, 0.5, 0.3596], ["Ga", 0.6667, 0.8333, 0.3596], ["Ga", 0.5, 0.0, 0.3596], ["Ga", 0.6667, 0.3333, 0.3596], ["Ga", 0.8333, 0.6667, 0.3596], ["Ga", 0.8333, 0.1667, 0.3596], ["N", 0.1667, 0.6667, 0.3465], ["N", 0.3333, 1.0, 0.3465], ["N", 0.1667, 0.1667, 0.3465], ["N", 0.3333, 0.5, 0.3465], ["N", 0.5, 0.8333, 0.3465], ["N", 0.5, 0.3333, 0.3465], ["N", 0.6667, 0.6667, 0.3465], ["N", 0.8333, 1.0, 0.3465], ["N", 0.6667, 0.1667, 0.3465], ["N", 0.8333, 0.5, 0.3465], ["N", 0.0, 0.8333, 0.3465], ["N", 1.0, 0.3333, 0.3465], ["H", 0.3333, 1.0, 0.3258], ["H", 0.1667, 0.1667, 0.3258], ["H", 0.3333, 0.5, 0.3258], ["H", 0.5, 0.8333, 0.3258], ["H", 0.6667, 0.6667, 0.3258], ["H", 0.6667, 0.1667, 0.3258], ["H", 0.8333, 0.5, 0.3258], ["H", 0.0, 0.8333, 0.3258], ["H", 1.0, 0.3333, 0.3258], ["Ga", 0.0019, 0.5092, 0.9994], ["Ga", 0.1707, 0.8376, 0.9988], ["Ga", 0.0003, 0.0084, 0.9984], ["Ga", 0.1708, 0.3359, 0.0056], ["Ga", 0.3423, 0.6649, 0.9989], ["Ga", 0.3401, 0.1692, 0.0031], ["Ga", 0.4848, 0.4906, 0.997], ["Ga", 0.6689, 0.8324, 0.9984], ["Ga", 0.5016, 0.9975, 0.0023], ["Ga", 0.6654, 0.3286, 0.9985], ["Ga", 0.8329, 0.6699, 0.9995], ["Ga", 0.8301, 0.166, 0.0023], ["N", 0.1731, 0.6697, 0.0116], ["N", 0.3364, 0.0014, 0.0141], ["N", 0.1689, 0.1673, 0.0128], ["N", 0.3319, 0.4993, 0.0154], ["N", 0.5048, 0.8337, 0.0135], ["N", 0.505, 0.3375, 0.0129], ["N", 0.6599, 0.6608, 0.0105], ["N", 0.8335, 0.0, 0.0139], ["N", 0.6662, 0.1662, 0.0151], ["N", 0.8309, 0.5005, 0.0128], ["N", 0.0022, 0.8401, 0.0119], ["N", 0.0013, 0.337, 0.0114], ["Ga", 0.1683, 0.6675, 0.052], ["Ga", 0.3336, 0.9993, 0.0535], ["Ga", 0.1661, 0.165, 0.0536], ["Ga", 0.3351, 0.5017, 0.0541], ["Ga", 0.5011, 0.8332, 0.0529], ["Ga", 0.5024, 0.3355, 0.0527], ["Ga", 0.6654, 0.6657, 0.0516], ["Ga", 0.8329, 0.999, 0.0531], ["Ga", 0.6661, 0.1669, 0.0539], ["Ga", 0.8322, 0.4998, 0.0525], ["Ga", 0.0005, 0.8343, 0.0521], ["Ga", 0.9991, 0.3343, 0.0533], ["N", 0.0, 0.5, 0.0659], ["N", 0.1667, 0.8333, 0.0659], ["N", 0.0, 0.0, 0.0659], ["N", 0.1667, 0.3333, 0.0659], ["N", 0.3333, 0.6667, 0.0659], ["N", 0.3333, 0.1667, 0.0659], ["N", 0.5, 0.5, 0.0659], ["N", 0.6667, 0.8333, 0.0659], ["N", 0.5, 0.0, 0.0659], ["N", 0.6667, 0.3333, 0.0659], ["N", 0.8333, 0.6667, 0.0659], ["N", 0.8333, 0.1667, 0.0659], ["Ga", 0.0, 0.5, 0.1057], ["Ga", 0.1667, 0.8333, 0.1057], ["Ga", 0.0, 0.0, 0.1057], ["Ga", 0.1667, 0.3333, 0.1057], ["Ga", 0.3333, 0.6667, 0.1057], ["Ga", 0.3333, 0.1667, 0.1057], ["Ga", 0.5, 0.5, 0.1057], ["Ga", 0.6667, 0.8333, 0.1057], ["Ga", 0.5, 0.0, 0.1057], ["Ga", 0.6667, 0.3333, 0.1057], ["Ga", 0.8333, 0.6667, 0.1057], ["Ga", 0.8333, 0.1667, 0.1057], ["N", 0.1667, 0.6667, 0.1187], ["N", 0.3333, 1.0, 0.1187], ["N", 0.1667, 0.1667, 0.1187], ["N", 0.3333, 0.5, 0.1187], ["N", 0.5, 0.8333, 0.1187], ["N", 0.5, 0.3333, 0.1187], ["N", 0.6667, 0.6667, 0.1187], ["N", 0.8333, 1.0, 0.1187], ["N", 0.6667, 0.1667, 0.1187], ["N", 0.8333, 0.5, 0.1187], ["N", 0.0, 0.8333, 0.1187], ["N", 1.0, 0.3333, 0.1187], ["Ga", 0.1667, 0.6667, 0.1586], ["Ga", 0.3333, 1.0, 0.1586], ["Ga", 0.1667, 0.1667, 0.1586], ["Ga", 0.3333, 0.5, 0.1586], ["Ga", 0.5, 0.8333, 0.1586], ["Ga", 0.5, 0.3333, 0.1586], ["Ga", 0.6667, 0.6667, 0.1586], ["Ga", 0.8333, 1.0, 0.1586], ["Ga", 0.6667, 0.1667, 0.1586], ["Ga", 0.8333, 0.5, 0.1586], ["Ga", 0.0, 0.8333, 0.1586], ["Ga", 1.0, 0.3333, 0.1586], ["N", 0.0, 0.5, 0.1716], ["N", 0.1667, 0.8333, 0.1716], ["N", 0.0, 0.0, 0.1716], ["N", 0.1667, 0.3333, 0.1716], ["N", 0.3333, 0.6667, 0.1716], ["N", 0.3333, 0.1667, 0.1716], ["N", 0.5, 0.5, 0.1716], ["N", 0.6667, 0.8333, 0.1716], ["N", 0.5, 0.0, 0.1716], ["N", 0.6667, 0.3333, 0.1716], ["N", 0.8333, 0.6667, 0.1716], ["N", 0.8333, 0.1667, 0.1716], ["Ga", 0.0, 0.5, 0.2114], ["Ga", 0.1667, 0.8333, 0.2114], ["Ga", 0.0, 0.0, 0.2114], ["Ga", 0.1667, 0.3333, 0.2114], ["Ga", 0.3333, 0.6667, 0.2114], ["Ga", 0.3333, 0.1667, 0.2114], ["Ga", 0.5, 0.5, 0.2114], ["Ga", 0.6667, 0.8333, 0.2114], ["Ga", 0.5, 0.0, 0.2114], ["Ga", 0.6667, 0.3333, 0.2114], ["Ga", 0.8333, 0.6667, 0.2114], ["Ga", 0.8333, 0.1667, 0.2114], ["N", 0.1667, 0.6667, 0.2244], ["N", 0.3333, 1.0, 0.2244], ["N", 0.1667, 0.1667, 0.2244], ["N", 0.3333, 0.5, 0.2244], ["N", 0.5, 0.8333, 0.2244], ["N", 0.5, 0.3333, 0.2244], ["N", 0.6667, 0.6667, 0.2244], ["N", 0.8333, 1.0, 0.2244], ["N", 0.6667, 0.1667, 0.2244], ["N", 0.8333, 0.5, 0.2244], ["N", 0.0, 0.8333, 0.2244], ["N", 1.0, 0.3333, 0.2244], ["H", 0.3333, 1.0, 0.2452], ["H", 0.1667, 0.1667, 0.2452], ["H", 0.3333, 0.5, 0.2452], ["H", 0.5, 0.8333, 0.2452], ["H", 0.6667, 0.6667, 0.2452], ["H", 0.6667, 0.1667, 0.2452], ["H", 0.8333, 0.5, 0.2452], ["H", 0.0, 0.8333, 0.2452], ["H", 1.0, 0.3333, 0.2452], ["N", 0.6394, 0.4307, 0.7467], ["N", 0.257, 0.1697, 0.7716], ["B", 0.5405, 0.7363, 0.6657], ["Al", 0.4751, 0.3363, 0.6209], ["Al", 0.1692, 0.6038, 0.7616], ["B", 0.9263, 0.8842, 0.7333], ["N", 0.1472, 0.9353, 0.6514], ["N", 0.041, 0.9185, 0.7475], ["N", 0.6926, 0.6043, 0.7885], ["N", 0.6261, 0.7698, 0.6888], ["Al", 0.7447, 0.1463, 0.6877], ["Al", 0.1727, 0.104, 0.7374], ["O", 0.1526, 0.3072, 0.6062], ["Al", 0.2083, 0.6612, 0.6203], ["N", 0.3153, 0.1648, 0.6114], ["N", 0.8261, 0.8749, 0.7171], ["B", 0.5683, 0.0984, 0.8598], ["N", 0.4507, 0.7944, 0.6597], ["O", 0.9171, 0.198, 0.6863], ["B", 0.6501, 0.1336, 0.9605], ["Al", 0.0476, 0.7626, 0.6345], ["B", 0.1435, 0.0443, 0.8438], ["N", 0.868, 0.6943, 0.9597], ["Al", 0.5107, 0.0461, 0.7169], ["Al", 0.5998, 0.3675, 0.6896], ["Al", 0.4534, 0.0382, 0.7819], ["O", 0.4703, 0.8016, 0.9154], ["N", 0.8461, 0.6733, 0.6183], ["Al", 0.5918, 0.388, 0.8704], ["N", 0.7966, 0.1464, 0.9612], ["O", 0.4119, 0.4081, 0.7582], ["B", 0.7662, 0.5231, 0.7283], ["B", 0.9856, 0.4753, 0.652], ["N", 0.3424, 0.6591, 0.7796], ["Al", 0.0235, 0.342, 0.6188], ["O", 0.2773, 0.9758, 0.7888], ["B", 0.5554, 0.293, 0.8144], ["O", 0.5276, 0.5208, 0.8741], ["N", 0.2283, 0.1063, 0.8227], ["O", 0.2071, 0.8707, 0.9628], ["N", 0.0748, 0.4195, 0.7494], ["N", 0.5973, 0.1975, 0.692], ["B", 0.3374, 0.2776, 0.9509], ["Al", 0.872, 0.85, 0.9439], ["Al", 0.3548, 0.0125, 0.9507], ["N", 0.716, 0.8999, 0.6143], ["O", 0.1256, 0.4778, 0.8136], ["N", 0.3522, 0.896, 0.6995], ["O", 0.3525, 0.1708, 0.9643], ["B", 0.815, 0.4103, 0.8988], ["Al", 0.6532, 0.8613, 0.721], ["Al", 0.27, 0.985, 0.6803], ["N", 0.5266, 0.3694, 0.8321], ["N", 0.842, 0.3916, 0.6427], ["O", 0.4444, 0.28, 0.8928], ["B", 0.1266, 0.3497, 0.7362], ["Al", 0.0762, 0.2044, 0.8664], ["N", 0.8636, 0.8549, 0.666], ["N", 0.8765, 0.3436, 0.9116], ["B", 0.427, 0.672, 0.9041], ["N", 0.4704, 0.4866, 0.6065], ["N", 0.0934, 0.1777, 0.6591], ["O", 0.514, 0.1147, 0.7486], ["N", 0.4184, 0.6592, 0.9651], ["O", 0.9421, 0.2367, 0.7824], ["N", 0.5745, 0.2185, 0.796], ["B", 0.9975, 0.9047, 0.8862], ["B", 0.2489, 0.7512, 0.714], ["N", 0.3868, 0.5434, 0.9189], ["Al", 0.0479, 0.9994, 0.6716], ["N", 0.2796, 0.6622, 0.6967], ["N", 0.0784, 0.6232, 0.6494], ["N", 0.8569, 0.6238, 0.7472], ["N", 0.4258, 0.6731, 0.8742], ["B", 0.0215, 0.2503, 0.6676], ["B", 0.4804, 0.5994, 0.8604], ["O", 0.0776, 0.5028, 0.6021], ["B", 0.8256, 0.029, 0.9588], ["N", 0.2721, 0.3645, 0.8012], ["O", 0.8177, 0.3115, 0.7536], ["Al", 0.5246, 0.8328, 0.9489], ["Al", 0.7088, 0.208, 0.6252], ["O", 0.6384, 0.3348, 0.6093], ["Al", 0.1101, 0.6286, 0.8187], ["N", 0.7146, 0.8812, 0.9578], ["Al", 0.6543, 0.2823, 0.7618], ["N", 0.9687, 0.0458, 0.9602], ["B", 0.3724, 0.7902, 0.683], ["N", 0.3805, 0.6683, 0.6103], ["N", 0.6656, 0.271, 0.9616], ["Al", 0.6352, 0.5703, 0.8217], ["B", 0.9474, 0.2785, 0.9052], ["B", 0.2466, 0.0787, 0.7938], ["N", 0.1733, 0.7306, 0.7371], ["O", 0.5458, 0.7828, 0.7476], ["O", 0.0741, 0.6581, 0.7847], ["B", 0.9362, 0.3169, 0.7625], ["O", 0.5221, 0.9692, 0.8576], ["B", 0.3498, 0.178, 0.9089], ["Al", 0.751, 0.4871, 0.6332], ["B", 0.3124, 0.3168, 0.7769], ["N", 0.4822, 0.8934, 0.7863], ["N", 0.6473, 0.0827, 0.6548], ["N", 0.8519, 0.1732, 0.6096], ["B", 0.7761, 0.8245, 0.6888], ["B", 0.3723, 0.7761, 0.8004], ["N", 0.0706, 0.0237, 0.8666], ["N", 0.5718, 0.424, 0.6548], ["B", 0.4933, 0.5027, 0.6589], ["Al", 0.8426, 0.3395, 0.949], ["B", 0.2871, 0.9325, 0.8954], ["Al", 0.3243, 0.0033, 0.6237], ["O", 0.4183, 0.0807, 0.6569], ["B", 0.7383, 0.5729, 0.7662], ["N", 0.3375, 0.0398, 0.9128], ["Al", 0.5543, 0.9168, 0.6304], ["O", 0.6575, 0.0205, 0.7143], ["N", 0.1995, 0.8195, 0.6089], ["O", 0.4881, 0.6, 0.8312], ["N", 0.3072, 0.7322, 0.8258], ["N", 0.2396, 0.8266, 0.8776], ["N", 0.9671, 0.9299, 0.9127], ["N", 0.2588, 0.3344, 0.8635], ["N", 0.5166, 0.0, 0.961], ["O", 0.7595, 0.5032, 0.7012], ["N", 0.3594, 0.4458, 0.6716], ["N", 0.7497, 0.4691, 0.8899], ["Al", 0.3166, 0.5488, 0.8109], ["B", 0.4969, 0.3962, 0.7395], ["Al", 0.0637, 0.2966, 0.8088], ["Al", 0.3246, 0.303, 0.8325], ["O", 0.4582, 0.3518, 0.7125], ["Al", 0.2435, 0.5237, 0.6725], ["N", 0.5102, 0.0308, 0.6099], ["B", 0.4589, 0.5981, 0.6187], ["N", 0.2108, 0.085, 0.7], ["B", 0.0914, 0.7518, 0.8681], ["Al", 0.0644, 0.1098, 0.9256], ["N", 0.9796, 0.7743, 0.8763], ["B", 0.8467, 0.0362, 0.6119], ["Al", 0.0414, 0.7507, 0.7559], ["B", 0.9235, 0.6115, 0.9572], ["O", 0.6112, 0.2254, 0.862], ["B", 0.5498, 0.1181, 0.6666], ["B", 0.9028, 0.6729, 0.8545], ["O", 0.7779, 0.6323, 0.8436], ["B", 0.3897, 0.5385, 0.9482], ["N", 0.0146, 0.2112, 0.9019], ["N", 0.1673, 0.2703, 0.724], ["B", 0.4699, 0.7828, 0.7683], ["N", 0.3805, 0.4117, 0.9625], ["N", 0.2665, 0.2277, 0.924], ["N", 0.0205, 0.6475, 0.8471], ["O", 0.9745, 0.0308, 0.6084], ["Al", 0.1503, 0.1647, 0.6237], ["Al", 0.3594, 0.3997, 0.8949], ["N", 0.9661, 0.5175, 0.9607], ["Al", 0.7598, 0.7715, 0.6347], ["O", 0.9901, 0.2012, 0.8374], ["Al", 0.3777, 0.7952, 0.8596], ["Al", 0.2754, 0.28, 0.6941], ["N", 0.5538, 0.6465, 0.6445], ["N", 0.068, 0.3957, 0.6565]]}, "structure_after_r2scan": {"lattice_angstrom": [[9.567, 5.524, 0.0], [-9.567, 5.524, 0.0], [0.0, 0.0, 49.139]], "sites_fractional": [["Ga", 0.0097, 0.5029, 0.5679], ["Ga", 0.173, 0.8311, 0.5715], ["Ga", 0.997, 0.9999, 0.5691], ["Ga", 0.1701, 0.3337, 0.569], ["Ga", 0.3412, 0.6636, 0.5716], ["Ga", 0.3295, 0.1646, 0.5717], ["Ga", 0.4957, 0.4985, 0.5697], ["Ga", 0.6684, 0.8391, 0.5735], ["Ga", 0.4985, 0.0018, 0.5728], ["Ga", 0.6637, 0.3345, 0.5701], ["Ga", 0.835, 0.6679, 0.5773], ["Ga", 0.835, 0.1702, 0.5693], ["N", 0.1756, 0.6691, 0.5565], ["N", 0.3336, 0.0021, 0.5577], ["N", 0.1652, 0.1638, 0.5572], ["N", 0.3316, 0.4982, 0.5558], ["N", 0.5041, 0.8366, 0.5587], ["N", 0.4979, 0.3313, 0.5575], ["N", 0.6712, 0.6711, 0.5604], ["N", 0.8315, 0.0006, 0.5572], ["N", 0.6679, 0.1701, 0.5581], ["N", 0.8363, 0.5034, 0.5603], ["N", 0.9997, 0.8313, 0.5603], ["N", 0.0012, 0.3314, 0.5562], ["Ga", 0.1693, 0.668, 0.5177], ["Ga", 0.3336, 0.0004, 0.5185], ["Ga", 0.1671, 0.1663, 0.5177], ["Ga", 0.3329, 0.5005, 0.5172], ["Ga", 0.5008, 0.834, 0.5189], ["Ga", 0.4988, 0.3325, 0.518], ["Ga", 0.6685, 0.6685, 0.5196], ["Ga", 0.8321, 0.9994, 0.5178], ["Ga", 0.666, 0.1666, 0.5183], ["Ga", 0.8334, 0.5014, 0.519], ["Ga", 0.9996, 0.8318, 0.5193], ["Ga", 0.0002, 0.3327, 0.5172], ["N", 0.0, 0.5, 0.5051], ["N", 0.1667, 0.8333, 0.5051], ["N", 0.0, 0.0, 0.5051], ["N", 0.1667, 0.3333, 0.5051], ["N", 0.3333, 0.6667, 0.5051], ["N", 0.3333, 0.1667, 0.5051], ["N", 0.5, 0.5, 0.5051], ["N", 0.6667, 0.8333, 0.5051], ["N", 0.5, 0.0, 0.5051], ["N", 0.6667, 0.3333, 0.5051], ["N", 0.8333, 0.6667, 0.5051], ["N", 0.8333, 0.1667, 0.5051], ["Ga", 0.0, 0.5, 0.4653], ["Ga", 0.1667, 0.8333, 0.4653], ["Ga", 0.0, 0.0, 0.4653], ["Ga", 0.1667, 0.3333, 0.4653], ["Ga", 0.3333, 0.6667, 0.4653], ["Ga", 0.3333, 0.1667, 0.4653], ["Ga", 0.5, 0.5, 0.4653], ["Ga", 0.6667, 0.8333, 0.4653], ["Ga", 0.5, 0.0, 0.4653], ["Ga", 0.6667, 0.3333, 0.4653], ["Ga", 0.8333, 0.6667, 0.4653], ["Ga", 0.8333, 0.1667, 0.4653], ["N", 0.1667, 0.6667, 0.4522], ["N", 0.3333, 1.0, 0.4522], ["N", 0.1667, 0.1667, 0.4522], ["N", 0.3333, 0.5, 0.4522], ["N", 0.5, 0.8333, 0.4522], ["N", 0.5, 0.3333, 0.4522], ["N", 0.6667, 0.6667, 0.4522], ["N", 0.8333, 1.0, 0.4522], ["N", 0.6667, 0.1667, 0.4522], ["N", 0.8333, 0.5, 0.4522], ["N", 0.0, 0.8333, 0.4522], ["N", 1.0, 0.3333, 0.4522], ["Ga", 0.1667, 0.6667, 0.4124], ["Ga", 0.3333, 1.0, 0.4124], ["Ga", 0.1667, 0.1667, 0.4124], ["Ga", 0.3333, 0.5, 0.4124], ["Ga", 0.5, 0.8333, 0.4124], ["Ga", 0.5, 0.3333, 0.4124], ["Ga", 0.6667, 0.6667, 0.4124], ["Ga", 0.8333, 1.0, 0.4124], ["Ga", 0.6667, 0.1667, 0.4124], ["Ga", 0.8333, 0.5, 0.4124], ["Ga", 0.0, 0.8333, 0.4124], ["Ga", 1.0, 0.3333, 0.4124], ["N", 0.0, 0.5, 0.3994], ["N", 0.1667, 0.8333, 0.3994], ["N", 0.0, 0.0, 0.3994], ["N", 0.1667, 0.3333, 0.3994], ["N", 0.3333, 0.6667, 0.3994], ["N", 0.3333, 0.1667, 0.3994], ["N", 0.5, 0.5, 0.3994], ["N", 0.6667, 0.8333, 0.3994], ["N", 0.5, 0.0, 0.3994], ["N", 0.6667, 0.3333, 0.3994], ["N", 0.8333, 0.6667, 0.3994], ["N", 0.8333, 0.1667, 0.3994], ["Ga", 0.0, 0.5, 0.3596], ["Ga", 0.1667, 0.8333, 0.3596], ["Ga", 0.0, 0.0, 0.3596], ["Ga", 0.1667, 0.3333, 0.3596], ["Ga", 0.3333, 0.6667, 0.3596], ["Ga", 0.3333, 0.1667, 0.3596], ["Ga", 0.5, 0.5, 0.3596], ["Ga", 0.6667, 0.8333, 0.3596], ["Ga", 0.5, 0.0, 0.3596], ["Ga", 0.6667, 0.3333, 0.3596], ["Ga", 0.8333, 0.6667, 0.3596], ["Ga", 0.8333, 0.1667, 0.3596], ["N", 0.1667, 0.6667, 0.3465], ["N", 0.3333, 1.0, 0.3465], ["N", 0.1667, 0.1667, 0.3465], ["N", 0.3333, 0.5, 0.3465], ["N", 0.5, 0.8333, 0.3465], ["N", 0.5, 0.3333, 0.3465], ["N", 0.6667, 0.6667, 0.3465], ["N", 0.8333, 1.0, 0.3465], ["N", 0.6667, 0.1667, 0.3465], ["N", 0.8333, 0.5, 0.3465], ["N", 0.0, 0.8333, 0.3465], ["N", 1.0, 0.3333, 0.3465], ["H", 0.3333, 1.0, 0.3258], ["H", 0.1667, 0.1667, 0.3258], ["H", 0.3333, 0.5, 0.3258], ["H", 0.5, 0.8333, 0.3258], ["H", 0.6667, 0.6667, 0.3258], ["H", 0.6667, 0.1667, 0.3258], ["H", 0.8333, 0.5, 0.3258], ["H", 0.0, 0.8333, 0.3258], ["H", 1.0, 0.3333, 0.3258], ["Ga", 0.9993, 0.5046, 0.9989], ["Ga", 0.167, 0.8353, 0.9991], ["Ga", 0.9975, 0.0057, 0.9982], ["Ga", 0.1818, 0.3369, 0.9989], ["Ga", 0.3367, 0.6614, 0.9999], ["Ga", 0.3362, 0.1666, 0.0026], ["Ga", 0.4795, 0.4928, 0.9982], ["Ga", 0.667, 0.8315, 0.9989], ["Ga", 0.4989, 0.9956, 0.0021], ["Ga", 0.6628, 0.3262, 0.9986], ["Ga", 0.8301, 0.6657, 0.9998], ["Ga", 0.8303, 0.1656, 0.0018], ["N", 0.1685, 0.6674, 0.0118], ["N", 0.3348, 0.0003, 0.0141], ["N", 0.1665, 0.1653, 0.0125], ["N", 0.3282, 0.4977, 0.0162], ["N", 0.5018, 0.8316, 0.0135], ["N", 0.5016, 0.337, 0.0123], ["N", 0.6584, 0.6601, 0.0109], ["N", 0.8315, 0.999, 0.0139], ["N", 0.665, 0.164, 0.0151], ["N", 0.829, 0.4974, 0.0129], ["N", 0.9989, 0.8372, 0.0121], ["N", 0.0056, 0.3353, 0.01], ["Ga", 0.1673, 0.6668, 0.052], ["Ga", 0.3335, 0.9996, 0.0534], ["Ga", 0.1656, 0.1664, 0.0527], ["Ga", 0.333, 0.4999, 0.0542], ["Ga", 0.5006, 0.8329, 0.0529], ["Ga", 0.5016, 0.3352, 0.0524], ["Ga", 0.665, 0.6655, 0.0518], ["Ga", 0.8329, 0.9993, 0.0531], ["Ga", 0.6663, 0.1666, 0.0537], ["Ga", 0.8322, 0.4994, 0.0524], ["Ga", 0.0002, 0.8345, 0.0521], ["Ga", 0.002, 0.3345, 0.0519], ["N", 0.0, 0.5, 0.0659], ["N", 0.1667, 0.8333, 0.0659], ["N", 0.0, 0.0, 0.0659], ["N", 0.1667, 0.3333, 0.0659], ["N", 0.3333, 0.6667, 0.0659], ["N", 0.3333, 0.1667, 0.0659], ["N", 0.5, 0.5, 0.0659], ["N", 0.6667, 0.8333, 0.0659], ["N", 0.5, 0.0, 0.0659], ["N", 0.6667, 0.3333, 0.0659], ["N", 0.8333, 0.6667, 0.0659], ["N", 0.8333, 0.1667, 0.0659], ["Ga", 0.0, 0.5, 0.1057], ["Ga", 0.1667, 0.8333, 0.1057], ["Ga", 0.0, 0.0, 0.1057], ["Ga", 0.1667, 0.3333, 0.1057], ["Ga", 0.3333, 0.6667, 0.1057], ["Ga", 0.3333, 0.1667, 0.1057], ["Ga", 0.5, 0.5, 0.1057], ["Ga", 0.6667, 0.8333, 0.1057], ["Ga", 0.5, 0.0, 0.1057], ["Ga", 0.6667, 0.3333, 0.1057], ["Ga", 0.8333, 0.6667, 0.1057], ["Ga", 0.8333, 0.1667, 0.1057], ["N", 0.1667, 0.6667, 0.1187], ["N", 0.3333, 1.0, 0.1187], ["N", 0.1667, 0.1667, 0.1187], ["N", 0.3333, 0.5, 0.1187], ["N", 0.5, 0.8333, 0.1187], ["N", 0.5, 0.3333, 0.1187], ["N", 0.6667, 0.6667, 0.1187], ["N", 0.8333, 1.0, 0.1187], ["N", 0.6667, 0.1667, 0.1187], ["N", 0.8333, 0.5, 0.1187], ["N", 0.0, 0.8333, 0.1187], ["N", 1.0, 0.3333, 0.1187], ["Ga", 0.1667, 0.6667, 0.1586], ["Ga", 0.3333, 1.0, 0.1586], ["Ga", 0.1667, 0.1667, 0.1586], ["Ga", 0.3333, 0.5, 0.1586], ["Ga", 0.5, 0.8333, 0.1586], ["Ga", 0.5, 0.3333, 0.1586], ["Ga", 0.6667, 0.6667, 0.1586], ["Ga", 0.8333, 1.0, 0.1586], ["Ga", 0.6667, 0.1667, 0.1586], ["Ga", 0.8333, 0.5, 0.1586], ["Ga", 0.0, 0.8333, 0.1586], ["Ga", 1.0, 0.3333, 0.1586], ["N", 0.0, 0.5, 0.1716], ["N", 0.1667, 0.8333, 0.1716], ["N", 0.0, 0.0, 0.1716], ["N", 0.1667, 0.3333, 0.1716], ["N", 0.3333, 0.6667, 0.1716], ["N", 0.3333, 0.1667, 0.1716], ["N", 0.5, 0.5, 0.1716], ["N", 0.6667, 0.8333, 0.1716], ["N", 0.5, 0.0, 0.1716], ["N", 0.6667, 0.3333, 0.1716], ["N", 0.8333, 0.6667, 0.1716], ["N", 0.8333, 0.1667, 0.1716], ["Ga", 0.0, 0.5, 0.2114], ["Ga", 0.1667, 0.8333, 0.2114], ["Ga", 0.0, 0.0, 0.2114], ["Ga", 0.1667, 0.3333, 0.2114], ["Ga", 0.3333, 0.6667, 0.2114], ["Ga", 0.3333, 0.1667, 0.2114], ["Ga", 0.5, 0.5, 0.2114], ["Ga", 0.6667, 0.8333, 0.2114], ["Ga", 0.5, 0.0, 0.2114], ["Ga", 0.6667, 0.3333, 0.2114], ["Ga", 0.8333, 0.6667, 0.2114], ["Ga", 0.8333, 0.1667, 0.2114], ["N", 0.1667, 0.6667, 0.2244], ["N", 0.3333, 1.0, 0.2244], ["N", 0.1667, 0.1667, 0.2244], ["N", 0.3333, 0.5, 0.2244], ["N", 0.5, 0.8333, 0.2244], ["N", 0.5, 0.3333, 0.2244], ["N", 0.6667, 0.6667, 0.2244], ["N", 0.8333, 1.0, 0.2244], ["N", 0.6667, 0.1667, 0.2244], ["N", 0.8333, 0.5, 0.2244], ["N", 0.0, 0.8333, 0.2244], ["N", 1.0, 0.3333, 0.2244], ["H", 0.3333, 1.0, 0.2452], ["H", 0.1667, 0.1667, 0.2452], ["H", 0.3333, 0.5, 0.2452], ["H", 0.5, 0.8333, 0.2452], ["H", 0.6667, 0.6667, 0.2452], ["H", 0.6667, 0.1667, 0.2452], ["H", 0.8333, 0.5, 0.2452], ["H", 0.0, 0.8333, 0.2452], ["H", 1.0, 0.3333, 0.2452], ["N", 0.6136, 0.3951, 0.7475], ["N", 0.2387, 0.1517, 0.7721], ["B", 0.5309, 0.729, 0.6662], ["Al", 0.4711, 0.3323, 0.622], ["Al", 0.1511, 0.5851, 0.762], ["B", 0.9123, 0.8702, 0.7342], ["N", 0.1403, 0.9322, 0.6511], ["N", 0.0294, 0.9041, 0.7475], ["N", 0.6935, 0.6297, 0.7934], ["N", 0.6144, 0.7596, 0.6895], ["Al", 0.7346, 0.1401, 0.6892], ["Al", 0.1581, 0.0901, 0.7377], ["O", 0.1485, 0.3009, 0.6065], ["Al", 0.2029, 0.6563, 0.621], ["N", 0.3111, 0.1613, 0.6118], ["N", 0.8097, 0.8616, 0.7188], ["B", 0.5546, 0.0938, 0.8604], ["N", 0.4448, 0.7912, 0.6602], ["O", 0.9069, 0.1938, 0.6868], ["B", 0.6414, 0.1259, 0.9606], ["Al", 0.0413, 0.7578, 0.6351], ["B", 0.1252, 0.0238, 0.8442], ["N", 0.8573, 0.6844, 0.9604], ["Al", 0.4985, 0.0344, 0.7181], ["Al", 0.5913, 0.3627, 0.6929], ["Al", 0.4327, 0.0162, 0.7835], ["O", 0.4488, 0.7856, 0.9169], ["N", 0.8402, 0.6695, 0.6189], ["Al", 0.589, 0.3959, 0.8709], ["N", 0.7882, 0.1381, 0.9611], ["O", 0.3949, 0.3902, 0.7597], ["B", 0.7395, 0.507, 0.7334], ["B", 0.9794, 0.4713, 0.6527], ["N", 0.3221, 0.6395, 0.7803], ["Al", 0.0222, 0.3378, 0.6195], ["O", 0.2553, 0.9548, 0.7893], ["B", 0.5313, 0.272, 0.8157], ["O", 0.5055, 0.5104, 0.8754], ["N", 0.2086, 0.0868, 0.8231], ["O", 0.1992, 0.8644, 0.9631], ["N", 0.0545, 0.4006, 0.7503], ["N", 0.5869, 0.1898, 0.6935], ["B", 0.3043, 0.2567, 0.9508], ["Al", 0.8562, 0.8361, 0.9441], ["Al", 0.3447, 0.0039, 0.9498], ["N", 0.7113, 0.8972, 0.6149], ["O", 0.1017, 0.4554, 0.8144], ["N", 0.3389, 0.8856, 0.7], ["O", 0.3397, 0.1631, 0.9638], ["B", 0.7891, 0.3924, 0.9009], ["Al", 0.6373, 0.849, 0.7221], ["Al", 0.2604, 0.9783, 0.6807], ["N", 0.501, 0.352, 0.8322], ["N", 0.8353, 0.3887, 0.6437], ["O", 0.4295, 0.2702, 0.8924], ["B", 0.1083, 0.3326, 0.737], ["Al", 0.0547, 0.1826, 0.8663], ["N", 0.8543, 0.8464, 0.6673], ["N", 0.8581, 0.3267, 0.9112], ["B", 0.4049, 0.6569, 0.905], ["N", 0.4676, 0.4819, 0.6068], ["N", 0.077, 0.1669, 0.6586], ["O", 0.4955, 0.091, 0.7504], ["N", 0.4073, 0.6462, 0.966], ["O", 0.9254, 0.2117, 0.7825], ["N", 0.5523, 0.1948, 0.7983], ["B", 0.9745, 0.8835, 0.8862], ["B", 0.238, 0.7382, 0.7146], ["N", 0.3632, 0.5253, 0.9199], ["Al", 0.0379, 0.9924, 0.6723], ["N", 0.2739, 0.6541, 0.6971], ["N", 0.0725, 0.6187, 0.6495], ["N", 0.8384, 0.6169, 0.7511], ["N", 0.4015, 0.6597, 0.8754], ["B", 0.0106, 0.2425, 0.668], ["B", 0.4551, 0.5853, 0.8613], ["O", 0.0724, 0.4972, 0.6025], ["B", 0.8161, 0.0203, 0.9589], ["N", 0.2491, 0.3443, 0.802], ["O", 0.7981, 0.291, 0.7559], ["Al", 0.5132, 0.8214, 0.9495], ["Al", 0.7072, 0.2082, 0.6266], ["O", 0.6347, 0.3324, 0.6096], ["Al", 0.0882, 0.6068, 0.8193], ["N", 0.7035, 0.8723, 0.9584], ["Al", 0.6337, 0.2602, 0.7639], ["N", 0.9576, 0.0346, 0.9602], ["B", 0.364, 0.7834, 0.6834], ["N", 0.3714, 0.6578, 0.6105], ["N", 0.6582, 0.263, 0.9623], ["Al", 0.6103, 0.5505, 0.8236], ["B", 0.9253, 0.2587, 0.9042], ["B", 0.2263, 0.0593, 0.794], ["N", 0.1581, 0.7127, 0.7372], ["O", 0.5177, 0.7703, 0.7469], ["O", 0.0573, 0.641, 0.7852], ["B", 0.9169, 0.2952, 0.7637], ["O", 0.4959, 0.9622, 0.859], ["B", 0.3352, 0.1662, 0.908], ["Al", 0.7441, 0.4835, 0.6347], ["B", 0.2933, 0.2985, 0.7778], ["N", 0.4636, 0.8734, 0.7882], ["N", 0.6419, 0.0817, 0.6558], ["N", 0.8485, 0.1707, 0.6101], ["B", 0.7642, 0.8134, 0.69], ["B", 0.3512, 0.7556, 0.8013], ["N", 0.0534, 0.0033, 0.8674], ["N", 0.5665, 0.4181, 0.6562], ["B", 0.4859, 0.4949, 0.6599], ["Al", 0.8335, 0.3313, 0.9485], ["B", 0.2639, 0.9173, 0.8953], ["Al", 0.3181, 0.9986, 0.6245], ["O", 0.4102, 0.0734, 0.6577], ["B", 0.7601, 0.6162, 0.7733], ["N", 0.3227, 0.0277, 0.9122], ["Al", 0.5525, 0.919, 0.6319], ["O", 0.6452, 0.0095, 0.7146], ["N", 0.1943, 0.8148, 0.6091], ["O", 0.4646, 0.5839, 0.8323], ["N", 0.2842, 0.7119, 0.8266], ["N", 0.2126, 0.81, 0.8778], ["N", 0.9481, 0.9114, 0.9129], ["N", 0.2361, 0.3164, 0.864], ["N", 0.5078, 0.9926, 0.9611], ["O", 0.7447, 0.5038, 0.7058], ["N", 0.3497, 0.4348, 0.6718], ["N", 0.7187, 0.4535, 0.8979], ["Al", 0.2931, 0.5285, 0.8115], ["B", 0.4791, 0.3751, 0.7411], ["Al", 0.0428, 0.2749, 0.8095], ["Al", 0.302, 0.2838, 0.8331], ["O", 0.4406, 0.343, 0.7132], ["Al", 0.2351, 0.5123, 0.6739], ["N", 0.5047, 0.0273, 0.6104], ["B", 0.4519, 0.5912, 0.6193], ["N", 0.1971, 0.0752, 0.7001], ["B", 0.065, 0.7315, 0.8682], ["Al", 0.0458, 0.0925, 0.9246], ["N", 0.9493, 0.7494, 0.8766], ["B", 0.8423, 0.0326, 0.6123], ["Al", 0.0317, 0.7385, 0.7565], ["B", 0.9136, 0.6025, 0.9567], ["O", 0.61, 0.2234, 0.8622], ["B", 0.5424, 0.1145, 0.6676], ["B", 0.8758, 0.6385, 0.8565], ["O", 0.7376, 0.5681, 0.8484], ["B", 0.3598, 0.5215, 0.949], ["N", 0.99, 0.1889, 0.9017], ["N", 0.1526, 0.2568, 0.7245], ["B", 0.4483, 0.7661, 0.7691], ["N", 0.3219, 0.3825, 0.9652], ["N", 0.2482, 0.2127, 0.9234], ["N", 0.9959, 0.6226, 0.8479], ["O", 0.9694, 0.026, 0.6081], ["Al", 0.1439, 0.1572, 0.6244], ["Al", 0.3396, 0.3839, 0.8948], ["N", 0.9578, 0.5096, 0.9604], ["Al", 0.752, 0.7661, 0.636], ["O", 0.9662, 0.1775, 0.8378], ["Al", 0.3546, 0.783, 0.8599], ["Al", 0.2681, 0.2728, 0.6956], ["N", 0.5451, 0.6391, 0.6453], ["N", 0.0612, 0.3904, 0.6569]]}, "definitions": "The barrier for holes is the channel's valence edge less the insulator's, and that for electrons is the insulator's conduction edge less the channel's. By our own rule, the glass's valence edge passes over one filled level for every 20 anions, which in oxides usually puts it 0.2 to 0.7 eV under the highest, and with nitrogen can put it further. Its conduction edge passes over up to as many empty levels that are spread over fewer than ten atoms.", "run_times": ["r²SCAN and HSE06 on the channel's crystal (4 atoms): 11 s on 16 vCPUs (Intel Xeon).", "melt, quench and vibrations of the glass with PET-MAD, 6 runs (139 atoms): 1,760 to 4,435 s each on 4 vCPUs (AMD EPYC, Intel Xeon).", "r²SCAN relaxation of the glass in the DFT code, 6 runs (139 atoms): 171 to 433 s each on 16 vCPUs (AMD EPYC, Intel Xeon).", "levels of the glass in the DFT code, once with HSE06 and twice with dielectric-dependent PBE0, 6 runs (139 atoms): 123 to 656 s each on 16 vCPUs (AMD EPYC, Intel Xeon).", "melt and quench of the insulator on the channel with PET-MAD, 10 runs (331 atoms): 2,403 to 5,247 s each on 16 vCPUs (AMD EPYC).", "r²SCAN relaxation of the stack in the DFT code, 10 runs (421 atoms): 452 to 1,083 s each on 16 vCPUs (AMD EPYC, Intel Xeon)."]}